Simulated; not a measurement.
{"formula": "Y6SiS5", "space_group": "C2/m", "property": "relaxed structure and formation energy", "method": {"name": "r²SCAN", "program": "dft", "known_error": "On compounds other than oxides and halides in our tests, it missed measured formation enthalpies by 0.06 eV per atom and volumes by 1.6% on average. Its competing phases and elements may have used any of our builds. Put on one zero, their energies agreed within 0.13 meV per atom in nine of ten, but about one magnetic run in fifty ended in another state."}, "notes": ["A learned potential took the relaxation's first steps, and DFT finished it. No distortion of lower symmetry was looked for, except any that an order of spins or orbitals brings, so the crystal may be unstable against one.", "The hull is built from a list of measured and predicted phases of these elements, in the same method. Most of those were relaxed by a learned potential and then loosely by DFT, which in a few left the potential's cell as it was.", "In our tests the cohesive energies of 22 transition metals missed by 0.4 eV per atom on average, and a compound carries its elements' errors in proportion.", "The states at the Fermi level are averaged over about 0.1 eV.", "A label such as Y1 counts that element's sites, in the structure's order.", "The formation energy is relative to hcp Y (ferromagnetic in r²SCAN, unlike the real metal; the moments lower that metal by about 40 meV per Y atom), diamond Si and orthorhombic S₈.", "Our list of phases has no other structure of this formula, so none was compared."], "structure": {"cell": {"a": 6.848, "b": 11.868, "c": 6.848, "beta": 109.44}, "sites": [["Y", "4i", 0.2467, 0, 0.7535], ["Y", "8j", 0.2466, 0.1644, 0.2472], ["Si", "2a", 0, 0, 0], ["S", "2d", 0, 0.5, 0.5], ["S", "4g", 0, 0.3333, 0], ["S", "4h", 0, 0.1679, 0.5]], "relaxed_in": "r²SCAN", "before_relaxation": {"source": "a calculated one from the Alexandria database", "space_group": "C2/m", "cell": {"a": 6.857, "b": 11.879, "c": 6.871, "beta": 109.42}, "sites": [["Y", "4i", 0.2478, 0, 0.7538], ["Y", "8j", 0.2472, 0.1647, 0.2476], ["Si", "2a", 0, 0, 0], ["S", "2d", 0, 0.5, 0.5], ["S", "4g", 0, 0.3332, 0], ["S", "4h", 0, 0.1674, 0.5]]}}, "values": {"formation_energy_eV_per_atom": -2.087, "energy_above_hull_meV_per_atom": 0, "cohesive_energy_eV_per_atom": 5.77, "band_gap_eV": 0.0, "states_at_fermi_level_per_eV_per_atom": 0.35, "unenhanced_sommerfeld_coefficient_mJ_per_K2_per_mol_of_atoms": 0.82, "density_g_per_cm3": 4.57, "volume_Å3_per_atom": 21.87, "magnetic_order": "none", "dimensions_of_bonding": 3, "is_polar": false, "nearest_neighbours_Å": {"Y–Si": 2.76, "Y–S": 2.79}, "neighbours": {"Y1": "1 Si at 2.76 Å and 5 S (2 at 2.80, 2 at 2.81 and 1 at 2.83 Å)", "Y2": "1 Si at 2.76 Å and 5 S (1 at 2.79, 3 at 2.80 and 1 at 2.82 Å)", "Si": "6 Y at 2.76 Å [octahedron]", "S1": "6 Y (4 at 2.80 and 2 at 2.83 Å)", "S2": "6 Y at 2.80 Å", "S3": "6 Y (2 at 2.79, 2 at 2.81 and 2 at 2.82 Å)"}, "shortest_distances_of_other_pairs_Å": {"Y–Y": 3.9}, "lowest_mixture_of_other_formulas": [{"formula": "Y5SiS4", "space_group": "I4/m", "share_of_atoms": 0.833, "formation_energy_eV_per_atom": -2.05, "structure_is_from": "Alexandria"}, {"formula": "YS", "space_group": "Fm-3m", "share_of_atoms": 0.167, "formation_energy_eV_per_atom": -2.264, "structure_is_from": "the Materials Project"}], "energy_above_that_mixture_meV_per_atom": -1}, "notes_on_the_results": {"notes": ["Through its 5 S, each Y shares edges with 8 Y, and corners with 9 Y (Y–S–Y 88 to 180°). That count leaves out Si.", "The relaxed crystal is itself among the listed phases, one from Alexandria.", "No lower state came from starting with parallel spins."]}, "run_times": {"relaxation_and_ground_state": ["The learned potential PET-MAD, first guess at the structure, which DFT may not use (12 atoms): 12 s on 4 vCPUs (AMD EPYC).", "r²SCAN single point, 2 runs (12 atoms): 11 s (5×5×5 k-mesh, light settings) and 12 s (32 k-points, spin-polarised) on 4 vCPUs (AMD EPYC).", "r²SCAN single point, 3 runs (12 atoms): from 7 s (5×5×5 k-mesh, spin-polarised, light settings) to 13 s (360 k-points) on 16 vCPUs (AMD EPYC), summing to 29 s.", "r²SCAN relaxation (12 atoms, 160 k-points, 4 steps): 11 s on 16 vCPUs (AMD EPYC).", "r²SCAN single point with band energies (12 atoms, 192 k-points, bands at 272 k-points): 13 s on 16 vCPUs (AMD EPYC).", "Together these used 16 vCPU-minutes."]}}